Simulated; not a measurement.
{"formula": "Rb2HgTcCl6", "space_group": "C2/m", "property": "orbital make-up of the electronic states", "method": {"name": "r²SCAN+rVV10, with Löwdin's projections of the states", "program": "our DFT code", "known_error": "In our tests on 61 crystals, our DFT code and VASP agreed within 0.05 eV on a centre and 1 point on a share nine times in ten, but another choice of orbitals often changes a share by 10 to 60% of itself, and typically moves a centre by 0.1 eV, or by 0.3 for an early metal's d and 0.7 for a metal's p."}, "notes": ["Our DFT code projects the states on free atoms' orbitals, made orthogonal by Löwdin's method, and our own script averages over energy, so counts and shares are approximate.", "A shell's centre is the mean energy of the middle 80% of its filled states, over all its element's atoms, and its marks are the means around their 10% and 90% points. Its count includes its share of the bonds, so a formally empty shell has one too.", "Energies are from the valence-band top, and states are counted down to −12 eV, or −17 for Rb 4p, Hg 5d and Cl 3p. A shell may have gaps between its marks, so its centre is a mean and needn't be a level. Weight in a distant band can pull a mark far out, and the centre too.", "The shares of the highest filled and the lowest empty state are means over any states that are degenerate with them. Those within 0.3 eV can differ, since a flatter band nearby can outweigh that state.", "These states are calculated without spin–orbit coupling, which would split Hg 5d and Rb 4p.", "The remaining notes are on the crystal's structure and ground state.", "Without a U, the gap in r²SCAN+rVV10 of a compound with moments on an open d shell can be several times too narrow.", "r²SCAN+rVV10 can choose the wrong magnetic order, or give one to a crystal that really has none."], "caution": "Some of these results are doubtful; see the notes after them.", "values": {"filled_shells": {"Rb 4p": {"electrons_per_atom": 6.0, "centre_eV": -9.58, "lower_mark_eV": -9.6, "upper_mark_eV": -9.5}, "Hg 5d": {"electrons_per_atom": 10.0, "centre_eV": -4.14, "lower_mark_eV": -4.2, "upper_mark_eV": -4.0}, "Tc 4d": {"electrons_per_atom": 5.1, "centre_eV": -3.14, "lower_mark_eV": -4.5, "upper_mark_eV": -0.5}, "Cl 3p": {"electrons_per_atom": 5.5, "centre_eV": -2.4, "lower_mark_eV": -4.3, "upper_mark_eV": -1.1}}, "shares_within_0.3_eV_of_the_valence_band_top_percent": {"Cl 3p": 33, "Tc 4d": 15, "the rest": 51}, "shares_within_0.3_eV_of_the_conduction_band_bottom_percent": {"Tc 4d": 77, "Cl 3p": 19, "the rest": 4}, "shares_of_the_highest_filled_state_percent": {"Cl 3p": 38, "Tc 4d": 20, "the rest": 42}, "shares_of_the_lowest_empty_state_percent": {"Tc 4d": 77, "Cl 3p": 17, "the rest": 6}}, "structure": {"cell": {"a": 11.982, "b": 6.923, "c": 9.422, "beta": 112.54}, "sites": [["Rb", "4i", 0.2899, 0, 0.3515], ["Hg", "2a", 0, 0, 0], ["Tc", "2c", 0, 0, 0.5], ["Cl", "4i", 0.2072, 0, 0.6621], ["Cl", "8j", 0.0355, 0.2415, 0.345]], "relaxed_in": "r²SCAN+rVV10", "starting_structure": "a calculated one from the Open Quantum Materials Database"}, "ground_state": {"method": "r²SCAN+rVV10", "program": "our DFT code", "energy_above_hull_meV_per_atom": 121, "magnetic_order": "antiferromagnetic"}, "notes_on_the_results": {"notes": ["The highest energy at which Rb 4p holds most of the states is −9.48 eV, and the next band begins 4.75 eV above that.", "The rest of the states lies in shells that aren't named, such as most elements' outer s, or in no orbital, as between the atoms. At the valence-band top it is so large that the named shells are a poor description. Most metals' empty p shells aren't projected on, so their neighbours' counts and shares take in part of that weight.", "The remaining notes are on the crystal's structure and ground state.", "The crystal's relaxation began in space group R-3 with 10 atoms in the primitive cell, and didn't keep that symmetry."]}, "run_times": {"this_property": ["Our DFT code, r²SCAN+rVV10 single point with density of states (20 atoms, 36 k-points, 315-point k-mesh for the density of states, spin-polarised): 82 s on 16 vCPUs (AMD EPYC)."]}}